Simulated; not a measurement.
{"formula": "RbBH4", "space_group": "F-43m", "property": "the elastic constants, and the bulk, shear and Young's moduli", "method": {"name": "small strains, starting from the crystal as relaxed in vdW-DF-cx", "program": "VASP 6.6.1", "run_in": "vdW-DF-cx", "as_run": ["VASP strained the relaxed crystal, in vdW-DF-cx."], "in_general": "The cell is strained slightly along each independent direction, its atoms are relaxed, and the elastic constants are read from the stresses, in the ground state's own method and magnetic order. The moduli are Hill's means for a dense polycrystal at 0 K. They say how a perfect crystal gives at first, and nothing of when it yields or breaks. Our DFT code, VASP or ABINIT gives the forces and stresses, and our own scripts fit the constants to them. Outside our DFT code they also relax the atoms, and they correct VASP's stress for its cutoff.", "caveats": ["At room temperature it is cubic, with its BH₄ ions oriented at random. This is an ordered cubic model, in which they all have the same orientation."]}, "notes": ["VASP strained the relaxed crystal, in vdW-DF-cx."], "values": {"bulk_modulus_in_GPa": 13, "shear_modulus_in_GPa": 8, "Young's_modulus_in_GPa": 20}, "structure": {"cell": {"a": 6.921}, "sites": [["Rb", "4a", 0, 0, 0], ["B", "4b", 0.5, 0.5, 0.5], ["H", "16e", 0.3969, 0.3969, 0.3969]], "relaxed_in": "vdW-DF-cx", "starting_structure": "a calculated one from the Materials Project"}, "notes_on_the_results": {"notes": ["Elastic constants in GPa (atoms relaxed under strains of about 1%): C₁₁ = 32.9, C₁₂ = 2.9, C₄₄ = 5.2.", "A polycrystal, by Hill's mean: bulk modulus 12.9 GPa, shear modulus 8.1 GPa, Young's modulus 20.0 GPa, Poisson's ratio 0.24."]}, "run_times": {"this_calculation": ["The learned potential PET-OMat, finite-difference Hessian to precondition DFT's relaxation, 2 runs (6 atoms): 12 to 13 s each on 4 vCPUs (Intel Xeon).", "VASP, vdW-DF-cx relaxation in a fixed cell for the elastic constants, 2 runs (6 atoms, 6×6×6 k-mesh, 3 steps): 35 to 62 s each on 16 vCPUs.", "Together these used 28 vCPU-minutes."]}}